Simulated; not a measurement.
{"series": "Capture at the levels of Mo_Ti in tetragonal SrTiO₃", "what_changes": "the charge", "about": "These values are gathered from the members' own records, and the series may have further members that aren't given here. A pair of members is compared in the methods that have both. The methods disagree on it if two put it in opposite orders, each by more than any stated margin, and it's otherwise too close to tell if one is within that margin. Signs are counted likewise. A percentage is null where the mean size is within the margin. Agreement between methods doesn't show that they're right.", "quantities": [{"quantity": "the level above the valence band, in eV", "methods_and_checks": ["DFT, in supercells of 120 to 224 sites, with the screened hybrid HSE06, r²SCAN with 1/ε∞ of exact exchange (DD-r²SCAN), the middle-range hybrid HISS and plain r²SCAN. Each has its own band edges and its own curves, along the line between the two charges' minima. A small v is a vacancy. HSE06's levels passed their lab check, missing 55 measured ones, mostly in Si, Ge and GaN, by 0.13 eV on average (10% of the gap), while HISS's and r²SCAN's failed it. HSE06's differences within a host missed by 0.14 eV, nearly their own mean size, its only three in oxides were about 0.4 eV too shallow, and no gate oxide or silicon nitride was checked."], "members": [{"member": "(+2/+1)", "note": "Its own record has further notes.", "HSE06": 2.53, "DD-r²SCAN": 2.67, "HISS": 2.71, "r²SCAN": 2.02}, {"member": "(+1/0)", "note": "Its own record has further notes.", "HSE06": 2.79, "DD-r²SCAN": 2.91, "HISS": 3.1, "r²SCAN": 2.11}, {"member": "(0/-1)", "note": "Its own record has further notes.", "HSE06": 2.94, "DD-r²SCAN": 3.08, "HISS": 3.4, "r²SCAN": 2.18}], "agreement": {"margin": 0.03, "all methods": {"on_each_member's_sign": {"agree": 3, "disagree": 0}, "on_each_pair's_order": {"agree": 3, "disagree": 0}}, "DD-r²SCAN against HSE06": {"on_each_member's_sign": {"agree": 3, "disagree": 0}, "on_each_pair's_order": {"agree": 3, "disagree": 0}, "mean_difference": 0.133, "mean_absolute_difference_as_percent_of_the_mean_size": 4.8, "mean_absolute_difference_in_changes_between_members_as_percent_of_their_mean_size": 4.9}, "HISS against HSE06": {"on_each_member's_sign": {"agree": 3, "disagree": 0}, "on_each_pair's_order": {"agree": 3, "disagree": 0}, "mean_difference": 0.317, "mean_absolute_difference_as_percent_of_the_mean_size": 11.5, "mean_absolute_difference_in_changes_between_members_as_percent_of_their_mean_size": 68.3}, "r²SCAN against HSE06": {"on_each_member's_sign": {"agree": 3, "disagree": 0}, "on_each_pair's_order": {"agree": 3, "disagree": 0}, "mean_difference": -0.65, "mean_absolute_difference_as_percent_of_the_mean_size": 23.6, "mean_absolute_difference_in_changes_between_members_as_percent_of_their_mean_size": 61.0}}}, {"quantity": "the mean of the two charges' relaxation energies, in eV", "methods_and_checks": ["DFT, in supercells of 120 to 224 sites, with the screened hybrid HSE06, r²SCAN with 1/ε∞ of exact exchange (DD-r²SCAN), the middle-range hybrid HISS and plain r²SCAN. Each has its own band edges and its own curves, along the line between the two charges' minima. A small v is a vacancy. These missed their lab check: 20 in HSE06, mostly in GaN, were too large by 0.17 eV on average (53% of their mean), as an offset and not a factor, though changes within a host were good to 28%."], "members": [{"member": "(+2/+1)", "note": "Its own record has further notes. r²SCAN's rests on an extended curve.", "HSE06": 0.96, "DD-r²SCAN": 0.97, "HISS": 1.1, "r²SCAN": 0.71}, {"member": "(+1/0)", "note": "Its own record has further notes. r²SCAN's rests on an extended curve.", "DD-r²SCAN": 0.9, "HISS": 1.08, "r²SCAN": 0.59}, {"member": "(0/-1)", "note": "Its own record has further notes.", "HSE06": 0.76, "HISS": 0.93, "r²SCAN": 0.52}]}, {"quantity": "the classical barrier to capturing an electron, in eV, where the level is in the gap and the curves give one under 2.5", "methods_and_checks": ["DFT, in supercells of 120 to 224 sites, with the screened hybrid HSE06, r²SCAN with 1/ε∞ of exact exchange (DD-r²SCAN), the middle-range hybrid HISS and plain r²SCAN. Each has its own band edges and its own curves, along the line between the two charges' minima. A small v is a vacancy. These missed their lab check: half of 16 in HSE06 were 0.12 to 2.3 eV where the measured activation energy is under 0.09, so a high one doesn't show that the real capture is slow."], "members": [{"member": "(+2/+1)", "note": "Its own record has further notes. HSE06's, DD-r²SCAN's, HISS's and r²SCAN's rest on an extended curve.", "HSE06": 0.01, "DD-r²SCAN": 0.0, "HISS": 0.01, "r²SCAN": 0.06}, {"member": "(+1/0)", "note": "Its own record has further notes.", "HSE06": 0.03, "DD-r²SCAN": 0.0, "HISS": 0.0, "r²SCAN": 0.07}, {"member": "(0/-1)", "note": "Its own record has further notes.", "HSE06": 0.04, "DD-r²SCAN": 0.0, "HISS": 0.02, "r²SCAN": 0.07}], "agreement": {"margin": 0.03, "all methods": {"on_each_member's_sign": {"agree": 0, "disagree": 0, "too_close_to_tell": 3}, "on_each_pair's_order": {"agree": 0, "disagree": 0, "too_close_to_tell": 3}}, "DD-r²SCAN against HSE06": {"on_each_member's_sign": {"agree": 0, "disagree": 0, "too_close_to_tell": 3}, "on_each_pair's_order": {"agree": 0, "disagree": 0, "too_close_to_tell": 3}, "mean_difference": -0.0267, "mean_absolute_difference_as_percent_of_the_mean_size": null, "mean_absolute_difference_in_changes_between_members_as_percent_of_their_mean_size": null}, "HISS against HSE06": {"on_each_member's_sign": {"agree": 0, "disagree": 0, "too_close_to_tell": 3}, "on_each_pair's_order": {"agree": 0, "disagree": 0, "too_close_to_tell": 3}, "mean_difference": -0.0167, "mean_absolute_difference_as_percent_of_the_mean_size": null, "mean_absolute_difference_in_changes_between_members_as_percent_of_their_mean_size": null}, "r²SCAN against HSE06": {"on_each_member's_sign": {"disagree": 0}, "on_each_pair's_order": {"agree": 0, "disagree": 0, "too_close_to_tell": 3}, "mean_difference": 0.04, "mean_absolute_difference_as_percent_of_the_mean_size": null, "mean_absolute_difference_in_changes_between_members_as_percent_of_their_mean_size": null}}}, {"quantity": "the classical barrier to capturing a hole, in eV, where the level is in the gap and the curves give one under 2.5", "methods_and_checks": ["DFT, in supercells of 120 to 224 sites, with the screened hybrid HSE06, r²SCAN with 1/ε∞ of exact exchange (DD-r²SCAN), the middle-range hybrid HISS and plain r²SCAN. Each has its own band edges and its own curves, along the line between the two charges' minima. A small v is a vacancy. These missed their lab check: half of 16 in HSE06 were 0.12 to 2.3 eV where the measured activation energy is under 0.09, so a high one doesn't show that the real capture is slow."], "members": [{"member": "(+2/+1)", "note": "Its own record has further notes."}, {"member": "(+1/0)", "note": "Its own record has further notes. HSE06's, DD-r²SCAN's, HISS's and r²SCAN's rest on an extended curve."}, {"member": "(0/-1)", "note": "Its own record has further notes. HSE06's, DD-r²SCAN's, HISS's and r²SCAN's rest on an extended curve."}]}]}